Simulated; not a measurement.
{"formula": "Ca4BiSbO", "space_group": "I4mm", "property": "band gap", "method": {"name": "HSE06, without phonons or spin–orbit coupling, but for the values that name the coupling", "program": "dft", "known_error": "In our tests on 56 compounds of Tl, Pb or Bi, HSE06 without spin–orbit coupling missed the measured gap by 0.5 eV on average, and was usually too wide."}, "notes": ["HSE06's band edges were sought on its k-mesh, at points where the ground state's bands lie at or near their edges, and where its own levels pointed to a narrower gap. So a place that symmetry doesn't fix is usually taken from those bands, and is only rough.", "The change that spin–orbit coupling makes to the gap is from HSE06 made self-consistent with it.", "In our tests on 16 gaps under 4 eV, HSE06 with the coupling was 0.2 eV narrower than measured on average, and it can be 1 eV narrower in an ionic crystal.", "Coordinates of k are in the reciprocal axes of the conventional cell."], "values": {"band_gap_eV": 1.5, "gap_type": "indirect", "valence_top_at": "Γ", "conduction_bottom_at": "zone-boundary point k = (0, 0, 1)", "least_direct_gap_eV": 1.8, "least_direct_gap_at": "near k = (0, 0, 0.56)", "band_gap_with_spin_orbit_eV": 1.07, "least_direct_gap_with_spin_orbit_eV": 1.37}, "structure": {"cell": {"a": 4.687, "c": 16.396}, "sites": [["Ca", "2a", 0, 0, 0], ["Ca", "2a", 0, 0, 0.3306], ["Ca", "4b", 0, 0.5, 0.1594], ["Bi", "2a", 0, 0, 0.8015], ["Sb", "2a", 0, 0, 0.5223], ["O", "2a", 0, 0, 0.1531]], "relaxed_in": "r²SCAN+rVV10", "starting_structure": "a calculated one from the Alexandria database"}, "ground_state": {"method": "r²SCAN+rVV10", "program": "dft", "energy_above_hull_meV_per_atom": 0, "band_gap_eV": 1.21, "band_gap_with_spin_orbit_eV": 0.82, "magnetic_order": "none"}, "run_times": {"this_property": ["HSE06 single point with band energies, 2 runs (7 atoms): 9 s (25 k-points, bands at 2 k-points) and 30 s (147 k-points, bands at 3 k-points) on 16 vCPUs (AMD EPYC).", "HSE06+SOC single point with band energies (7 atoms, 25 k-points, bands at 2 k-points): 48 s on 16 vCPUs (AMD EPYC).", "Together these used 23 vCPU-minutes."]}}